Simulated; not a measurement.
{"formula": "HfRu6Al5", "space_group": "Immm", "property": "optical response and colour of a metal", "method": {"name": "r²SCAN", "program": "dft", "known_error": "In our tests on 21 metals, its reflectance near 633 nm missed the measured one by 4 percentage points in the median, but by 19 to 28 in copper, TiN and AuAl₂, and in an earlier test by 38 in VN."}, "notes": ["The spectrum is that of independent particles, without local fields or spin–orbit coupling. The free electrons' damping isn't calculated, but taken as 0.1 eV. The transitions between bands are smeared by 0.1 eV, and their lifetimes, which would smooth peaks and dips, are left out.", "A reflectance is a flat surface's at normal incidence, and the colour is that of its mirror reflection in daylight. They and ε are means over polarisations. The film is free-standing and has that mean ε, and the sunlight is AM1.5G. The sphere is far smaller than the wavelength, and a value for a range is a mean over photon energy. The dip is the lowest clear local minimum from 390 to 750 nm, and its place is only rough.", "The lowest plasmon is taken as the first energy at which ε₁ rises through zero with an ε₂ under 2, or under 5 if that zero is sharp. The strongest peak of energy loss can lie far higher. Over 8 eV ε₁ often grazes zero, so the plasmon can be many eV wide, and another zero could have counted. Its energy hasn't been tested against measurement."], "structure": {"cell": {"a": 4.291, "b": 6.062, "c": 12.826}, "sites": [["Hf", "2a", 0, 0, 0], ["Ru", "4h", 0, 0.237, 0.5], ["Ru", "8l", 0, 0.2566, 0.1708], ["Al", "2d", 0.5, 0, 0.5], ["Al", "4i", 0, 0, 0.3312], ["Al", "4j", 0.5, 0, 0.1644]], "relaxed_in": "r²SCAN", "starting_structure": "a calculated one from the Alexandria database"}, "values": {"unscreened_plasma_energy_of_free_electrons_eV": 4.57, "least_unscreened_plasma_energy_over_polarisations_eV": 3.98, "polarisation_of_plasmon_and_onset": "along a", "lowest_plasmon_eV": 22.46, "interband_onset_eV": null, "reflectance_percent": {"450 nm": 39, "550 nm": 33, "633 nm": 38, "650 nm": 41}, "permittivity_at_633_nm": {"ε1": -0.15, "ε2": 7.8}, "dip_in_reflectance": {"wavelength_nm": 570, "reflectance_percent": 32}, "interband_ε2": {"0.5 eV": 87, "0.75 eV": 45, "1 eV": 26, "1.25 eV": 14, "1.5 eV": 9.1, "2 eV": 7.5, "3 eV": 11, "5 eV": 9.3}, "plasmonic_quality_−ε1/ε2_at_633_nm": 0.02, "colour_CIELAB": {"L*": 65, "a*": 3, "b*": -5, "C*": 6}, "sunlight_absorbed_by_an_opaque_piece_percent": 42, "daylight_through_a_10_nm_film_percent": 45, "width_of_hyperbolic_range_eV": 0.0, "absorption_of_a_small_sphere_in_water_um2_per_um3": {"400 to 700 nm": 18, "700 to 1350 nm": 8.3}, "mean_interband_ε2_from_800_to_2500_nm": 31}, "ground_state": {"method": "r²SCAN", "program": "dft", "energy_above_hull_meV_per_atom": 0, "magnetic_order": "none"}, "notes_on_the_results": {"notes": ["The free electrons' plasma energy is 4.57 eV (4.9 along a, 4.7 along b and 4.0 along c). The plasmon is given for light polarised along a, where the crystal conducts best. That polarisation's ε₁ first rises through zero at 1.98 eV, but with an ε₂ of 7.5 that is too damped to count as a plasmon. The lowest zero that is sharp, or has little loss, is the plasmon at 22.46 eV.", "Up to 8 eV, the mean ε₂ of the transitions between bands has a local peak of 14 at 3.9 eV. For light polarised along a, the ε₂ of the transitions between bands is already over 1 at 0.3 eV, the lowest energy that is looked at, so no onset is given. A clear window, in which it stays under 1 just above the plasmon, is looked for only where the plasmon lies under 5 eV.", "At 633 nm, by axis, ε is −0.40 + 7.6i along a, 0.59 + 6.6i along b and −0.64 + 9.3i along c. Depending on the polarisation, it reflects 39% along a, 33% along b and 43% along c, a contrast of 9 points by the unrounded values.", "Between 0.5 and 5 eV, a small sphere of it in water absorbs with its most prominent peak at 1.80 eV, where its cross-section for each volume is 25 μm² per μm³ and ε is −2.3 + 6.6i for the polarisation that absorbs most. By 5 eV that cross-section has risen further, to 52. The sphere's plasmon needs ε₁ near −3.5 and a small ε₂.", "From 6.98 eV to 8 eV, the highest that is looked at, ε₁ is negative for one polarisation and positive for another, and that is the widest of several such stretches. But to count as hyperbolic it has to be larger in size than ε₂ in both, and no such range is 0.05 eV wide. Within that stretch it comes nearest at 7.70 eV, where ε is 0.75 + 6.2i along a, −0.69 + 5.8i along b and −0.58 + 6.7i along c."]}, "run_times": {"this_property": ["r²SCAN single point with independent-particle optics (12 atoms, 360 k-points, 180-point k-mesh for the optics, 158 bands, k·p interpolation between the k-points): 2.1 min on 4 vCPUs (AMD EPYC)."]}}